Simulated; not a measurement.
{"formula": "ScHf2Ir4Zn", "space_group": "R-3m", "property": "Bader charges", "method": {"name": "r²SCAN, with Bader's analysis of the density", "program": "our DFT code", "known_error": "In our tests on over 100 crystals, our DFT code's and VASP's mean charges of an element differed by 0.01 e in the median, and by about 0.3 e at most, in perchlorates, where our DFT code's match a calculation with all the electrons."}, "notes": ["Sites are numbered by element in the order of the structure's list, and are given only where an element's atoms differ by 0.05 e or more.", "A Bader charge is not an oxidation state: in a salt it's usually smaller, and in an alloy it also counts how the atoms share the space.", "Our own script averages the atoms' charges, and gives any maximum of the density on a bond between two like atoms of a non-metal or metalloid to those atoms.", "Electrons between the atoms, as in an electride, count as an atom's unless the density has a maximum there.", "The values leave out spin–orbit coupling."], "caution": "The crystal's structure or ground state is in some doubt; see the notes after the results.", "values": {"mean_charges_e": {"Sc": 1.65, "Hf": 1.83, "Ir": -1.44, "Zn": 0.46}, "charges_of_unlike_sites_e": {"Ir1": -1.41, "Ir2": -1.48}, "mean_basin_volumes_Å3": {"Sc": 9.1, "Hf": 11.8, "Ir": 21.5, "Zn": 11.4}}, "structure": {"cell": {"a": 4.511, "c": 22.159}, "sites": [["Sc", "3a", 0, 0, 0], ["Hf", "6c", 0, 0, 0.2459], ["Ir", "6c", 0, 0, 0.1236], ["Ir", "6c", 0, 0, 0.3743], ["Zn", "3b", 0, 0, 0.5]], "relaxed_in": "r²SCAN", "starting_structure": "a calculated one from the Alexandria database"}, "ground_state": {"method": "r²SCAN", "program": "our DFT code", "energy_above_hull_meV_per_atom": 28, "magnetic_order": "ferromagnetic", "kind_of_order_is_decided_in_this_method": false}, "notes_on_the_results": {"notes": ["The remaining notes are on the crystal's structure and ground state.", "The magnetic order is undecided, since the lowest states are too close to rank with confidence. DFT often gives a metal weak moments that the real one lacks, so this one's may not be real.", "Spin–orbit coupling takes the ground state's density of states at the Fermi level from 0.44 to 0.56 per eV per atom."]}, "run_times": {"this_property": ["Our DFT code, r²SCAN single point with Bader charges (8 atoms, 864 k-points, spin-polarised): 26 s on 16 vCPUs (AMD EPYC)."]}}